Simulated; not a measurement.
{"formula": "Sr2MnSb2", "space_group": "Pnma", "property": "magnetic ordering temperature, exchange couplings and magnons", "method": {"name": "r²SCAN linear response, with a classical Monte Carlo", "program": "The DFT code and UppASD 6.0.2"}, "notes": ["These values belong to the calculated collinear order, which may well not be the real one, and another order would have others.", "The spins are turned slightly, with all the electrons free to relax, and the energy is mapped on E = −Σ J e·e over pairs of unit vectors, so a positive J favours parallel spins.", "The magnons are from linear spin-wave theory without anisotropy.", "The Curie–Weiss temperature is much rougher than an ordering temperature, and can have the wrong sign where couplings compete.", "A coupling's neighbours are the number of such pairs that an atom of its first site has, on average.", "With the same couplings, quantum spins S would have mean-field and Curie–Weiss temperatures (S + 1)/S times as large as these classical ones.", "An element's sites are numbered as they come in the structure.", "The values leave out spin–orbit coupling.", "The remaining notes are on the crystal's structure and ground state.", "Without a U, the gap in r²SCAN+rVV10 of a compound with moments on an open d shell can be several times too narrow.", "r²SCAN+rVV10 can choose the wrong magnetic order, or give one to a crystal that really has none."], "caution": "Some of these results are doubtful; see the notes after them.", "structure": {"cell": {"a": 15.971, "b": 14.508, "c": 8.255}, "sites": [["Sr", "4c", 0.1256, 0.25, 0.0035], ["Sr", "4c", 0.3733, 0.25, 0.0923], ["Sr", "8d", 0.1091, 0.0597, 0.6264], ["Sr", "8d", 0.1146, 0.5987, 0.0875], ["Mn", "4c", 0.0783, 0.25, 0.4033], ["Mn", "8d", 0.2024, 0.0876, 0.2586], ["Sb", "4c", 0.0013, 0.25, 0.707], ["Sb", "4c", 0.2478, 0.25, 0.4163], ["Sb", "8d", 0.0254, 0.0961, 0.2413], ["Sb", "8d", 0.2485, 0.5691, 0.4331]], "relaxed_in": "r²SCAN+rVV10", "starting_structure": "a measured one from the Crystallography Open Database"}, "values": {"neel_temperature_K": 83, "mean_field_temperature_K": 409, "curie_weiss_temperature_K": -538, "model_keeps_the_order": true, "magnon_bandwidth_meV": 39, "fastest_magnon_speed_km_per_s": 13, "slowest_magnon_speed_km_per_s": 2.1, "mean_spins_with_what_they_induce_μB": {"Mn1": 4.79, "Mn2": 4.79}, "chief_couplings": [{"pair": "Mn1–Mn2", "distance_Å": 3.3, "neighbours": 2, "spins": "opposed", "J_meV": -68.7}, {"pair": "Mn1–Mn2", "distance_Å": 7.2, "neighbours": 2, "spins": "opposed", "J_meV": -0.9}, {"pair": "Mn2–Mn2", "distance_Å": 4.71, "neighbours": 1, "spins": "parallel", "J_meV": -16.1}, {"pair": "Mn2–Mn2", "distance_Å": 5.08, "neighbours": 2, "spins": "opposed", "J_meV": -19.5}]}, "ground_state": {"method": "r²SCAN+rVV10", "program": "dft", "energy_above_hull_meV_per_atom": 0, "magnetic_order": "antiferromagnetic"}, "notes_on_the_results": {"notes": ["In this calculation it is an insulator.", "All of one atom's couplings add up to: Mn1 +133, Mn2 +88.5 meV. In such a sum each counts as positive where it favours this order. The model fades them out between 7 and 14 Å, and each sum is of the faded ones, though the chief couplings are given whole. In the model, parallel spins lie 121 meV per spin above this order, with the structure held.", "In the model this order is stable against every small turn, so no spiral, canting or other order lies lower.", "In one direction its order has next to no stiffness, since its layers or chains are hardly coupled or since couplings cancel, and a lone layer or chain of such spins never quite orders. So the Monte Carlo's figure is only an estimate: the temperature at which the order spreads across the finite sample that was simulated, or across one of its layers. Whether and where the real crystal orders would depend on its anisotropy and on quantum fluctuations, which are left out.", "The response is on a k-mesh of 16 points, with a smearing of 0.05 eV.", "For Cr, Mn, Fe and Ni, r²SCAN's couplings are usually too strong (judging by Alaei et al., arXiv:2504.15764). Classical spins order too low, which partly hides that in the temperature."]}, "run_times": {"this_property": ["r²SCAN single point (60 atoms, 8 k-points, spin-polarised, light settings): 46 s on 16 vCPUs (AMD EPYC).", "r²SCAN single point with exchange couplings (60 atoms, 16 k-points, spin-polarised): 26 min on 60 vCPUs (Intel Xeon).", "UppASD, classical Heisenberg Monte Carlo temperature scan with the model's ground state and spin waves (12 spins and 404 couplings per cell, supercells of some thousands of spins): 5.9 min on 2 vCPUs (AMD EPYC).", "UppASD, classical Heisenberg Monte Carlo temperature scan with the model's ground state and spin waves, repeated with runs 16 times as long (12 spins and 404 couplings per cell, supercells of some thousands of spins): 21 min on 4 vCPUs (AMD EPYC).", "Together these used 28 vCPU-hours."]}}